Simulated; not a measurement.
{"formula": "Ta3AlB4", "space_group": "Pmmm", "property": "optical response and colour of a metal", "method": {"name": "r²SCAN", "program": "dft", "known_error": "In our tests on 21 metals, its reflectance near 633 nm missed the measured one by 4 percentage points in the median, but by 19 to 28 in copper, TiN and AuAl₂, and in an earlier test by 38 in VN."}, "notes": ["The spectrum is that of independent particles, without local fields or spin–orbit coupling. The free electrons' damping isn't calculated, but taken as 0.1 eV. The transitions between bands are smeared by 0.1 eV, and their lifetimes, which would smooth peaks and dips, are left out.", "A reflectance is a flat surface's at normal incidence, and the colour is that of its mirror reflection in daylight. They and ε are means over polarisations. The film is free-standing and has that mean ε, and the sunlight is AM1.5G. The sphere is far smaller than the wavelength, and a value for a range is a mean over photon energy.", "The lowest plasmon is taken as the first energy at which ε₁ rises through zero with an ε₂ under 2, or under 5 if that zero is sharp. The strongest peak of energy loss can lie far higher. Over 8 eV ε₁ often grazes zero, so the plasmon can be many eV wide, and another zero could have counted. Its energy hasn't been tested against measurement."], "values": {"unscreened_plasma_energy_of_free_electrons_eV": 4.64, "least_unscreened_plasma_energy_over_polarisations_eV": 3.51, "polarisation_of_plasmon_and_onset": "along a", "lowest_plasmon_eV": 22.66, "interband_onset_eV": null, "reflectance_percent": {"450 nm": 54, "550 nm": 52, "633 nm": 51, "650 nm": 50}, "permittivity_at_633_nm": {"ε1": 12, "ε2": 23}, "interband_ε2": {"0.5 eV": 50, "0.75 eV": 39, "1 eV": 28, "1.25 eV": 20, "1.5 eV": 16, "2 eV": 24, "3 eV": 22, "5 eV": 10}, "colour_CIELAB": {"L*": 77, "a*": 2, "b*": -2, "C*": 3}, "sunlight_absorbed_by_an_opaque_piece_percent": 44, "daylight_through_a_10_nm_film_percent": 19, "width_of_hyperbolic_range_eV": 0.0, "absorption_of_a_small_sphere_in_water_um2_per_um3": {"400 to 700 nm": 9.9, "700 to 1350 nm": 6.0}, "mean_interband_ε2_from_800_to_2500_nm": 29}, "structure": {"cell": {"a": 3.102, "b": 3.285, "c": 8.503}, "sites": [["Ta", "1a", 0, 0, 0], ["Ta", "2s", 0.5, 0, 0.3068], ["Al", "1g", 0, 0.5, 0.5], ["B", "2r", 0, 0.5, 0.2173], ["B", "2t", 0.5, 0.5, 0.1079]], "relaxed_in": "r²SCAN", "starting_structure": "a calculated one from the Open Quantum Materials Database"}, "ground_state": {"method": "r²SCAN", "program": "dft", "energy_above_hull_meV_per_atom": 97, "magnetic_order": "none"}, "notes_on_the_results": {"notes": ["The free electrons' plasma energy is 4.64 eV (5.3 along a, 4.9 along b and 3.5 along c). The plasmon is given for light polarised along a, where the crystal conducts best. That polarisation's ε₁ first rises through zero at 1.48 eV, but with an ε₂ of 14 that is too damped to count as a plasmon. The lowest zero that is sharp, or has little loss, is the plasmon at 22.66 eV.", "Up to 8 eV, the mean ε₂ of the transitions between bands has a local peak of 25 at 2.1 eV. For light polarised along a, the ε₂ of the transitions between bands is already over 1 at 0.3 eV, the lowest energy that is looked at, so no onset is given. A clear window, in which it stays under 1 just above the plasmon, is looked for only where the plasmon lies under 5 eV.", "At 633 nm, depending on the polarisation, it reflects 48% along a, 53% along b and 52% along c, a contrast of 5 points.", "Between 0.5 and 5 eV, a small sphere of it in water absorbs with its most prominent peak at 1.40 eV, where its cross-section for each volume is 8.3 μm² per μm³ and ε is 2.0 + 13i for the polarisation that absorbs most. By 5 eV that cross-section has risen further, to 47. The sphere's plasmon needs ε₁ near −3.5 and a small ε₂.", "From 3.54 eV to 5.56 eV, ε₁ is negative for one polarisation and positive for another, and that is the widest of several such stretches. But to count as hyperbolic it has to be larger in size than ε₂ in both, and no such range is 0.05 eV wide. Within that stretch it comes nearest at 4.30 eV, where ε is 1.3 + 13i along a, −0.23 + 13i along b and −1.4 + 14i along c."]}, "run_times": {"this_property": ["r²SCAN single point with independent-particle optics (8 atoms, 704 k-points, 352-point k-mesh for the optics, 73 bands, k·p interpolation between the k-points): 88 s on 4 vCPUs (Intel Xeon)."]}}